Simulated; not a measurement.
{"material": "amorphous B₀.₅Si₀.₅O₀.₃₉N₀.₉₁ on InGaAs₂", "family": "amorphous insulators on silicon, germanium and other cubic channels", "design": {"channel": "InGaAs2", "host": "Si", "guest": "B", "share": 0.5, "nitrogen": 0.7}, "what": "one periodic stack of amorphous B₀.₅Si₀.₅O₀.₃₉N₀.₉₁ and InGaAs₂(001), with two interfaces", "formula": "Ga24In24As40B42N82O36Si42", "method": "A stack is periodic, with two abrupt interfaces on InGaAs₂(001), and has no native oxide, interlayer, hydrogen or fixed charge. Both of the channel's faces end in Ga and In. The insulator has just enough extra anions to take the electrons of the faces' cut bonds. The channel is an unstrained, ordered cell of eight atoms, and not a random alloy. The insulator was melted and quenched between the faces by the learned potential PET-MAD, with every mass set to 25 u, under restraints that keep the channel whole, its back bonds free of anions, the anions apart and the film unpolarised. Then r²SCAN relaxed it for up to about eight steps at one k-point, with the channel's inner planes held, and lined up the two sides by the potentials at their atoms. The insulator's edges are medians over 4 cells of the glass alone, which PET-MAD quenched and r²SCAN relaxed. They are from PBE0 with 1/ε∞ of exact exchange, in one snapshot of PET-MAD's zero-point and 300 K vibrations. The channel's edges are HSE06's at r²SCAN's lattice, with the valence edge raised as spin–orbit coupling raises r²SCAN's. The code is our DFT code, but for the channel's lattice and spin–orbit shift and the glass's ε∞, which are VASP's.", "check_against_measurements": {"summary": "This method failed its check, against internal photoemission from one group on 12 channels and photoemission from seven groups on silicon. Between channels, a change in the insulator's conduction edge over the channel's valence edge was 0.68 eV off (root mean square), where 0.5 was allowed and predicting no change gives 0.70. A change of insulator was 0.69 eV off for electrons, against 0.64, and 0.87 for holes, against 0.92. Without silica, both were about twice as far off as predicting no change. Against internal photoemission, the conduction edges of insulators other than silica lay 0.5 eV too low on silicon, on average, and 0.5 eV too high on germanium. Barriers for holes were 0.7 eV too high on average, and Al₂O₃'s and HfO₂'s on silicon 0.9 to 2.3 eV too high. Nine of the alloy channels weren't compared, SiGe among them. The channel's gap, which the barrier for electrons subtracts, is unchecked, as are the density, the permittivity and the bonds.", "properties": {}}, "caveats": ["The potential feels no long-range field, and it sets where the ions near the interface end up, and so the interface's dipole. Melting eight pairs again in r²SCAN moved their mean barriers by up to 0.7 eV, and the standard errors leave that out.", "A stack has a gap if r²SCAN gives it over 0.3 eV at its one k-point. The others are averaged in, and the mean is unsound if they are the majority.", "By our own rule, a cell is partly crystallised if its cations' strongest Bragg peak is over half a perfect crystal's. Glassy ones have 0.15 to 0.4 of it, and some lie between.", "The hybrid's gaps of these glasses can miss those of real films by about 2 eV either way. Silica's is 9.9 eV against a measured 8.9 (Afanas'ev and Stesmans, 2000)."], "this_stack": {"electron_barrier_ev": null, "hole_barrier_ev": null, "r2scan_gap_at_one_k_point_ev": 0.006}, "mean_of_all_stacks": {"electron_barrier_ev": null, "hole_barrier_ev": null, "percent_with_a_gap": 20.0}, "partly_crystallised": false, "strongest_bragg_peak_of_the_cations": 0.123, "mean_atom_of_the_channel_faces": {"bonds_to_insulator_anions": 1.688, "bonds_to_insulator_cations": 0.25, "bonds_along_the_face": 0.125, "share_with_under_four_bonds": 0.25}, "largest_force_left_ev_angstrom": 0.709, "quench_ps": 13.8, "structure_from_learned_potential": {"lattice_angstrom": [[11.782, 0.0, 0.0], [0.0, 11.782, 0.0], [0.0, 0.0, 34.136]], "sites_fractional": [["Ga", 0.0204, 0.0038, 0.4393], ["In", 0.1818, 0.279, 0.4416], ["Ga", 0.9668, 0.4956, 0.4211], ["In", 0.2394, 0.7292, 0.4338], ["Ga", 0.4783, 0.988, 0.4261], ["In", 0.7787, 0.2769, 0.4209], ["Ga", 0.5308, 0.5141, 0.4251], ["In", 0.6792, 0.6827, 0.4205], ["As", 0.105, 0.3853, 0.3831], ["As", 0.3685, 0.1421, 0.3956], ["As", 0.122, 0.8757, 0.3924], ["As", 0.3844, 0.6237, 0.3872], ["As", 0.6108, 0.3638, 0.3837], ["As", 0.8964, 0.1155, 0.3907], ["As", 0.6101, 0.875, 0.387], ["As", 0.8691, 0.6375, 0.3823], ["Ga", 0.9965, 0.2443, 0.3439], ["In", 0.2549, 0.0042, 0.3475], ["Ga", 0.0012, 0.7557, 0.3454], ["In", 0.2549, 0.5032, 0.3433], ["Ga", 0.4904, 0.2387, 0.3451], ["In", 0.751, 0.9995, 0.346], ["Ga", 0.4966, 0.7506, 0.3437], ["In", 0.7461, 0.4963, 0.3423], ["As", 0.1151, 0.125, 0.302], ["As", 0.385, 0.375, 0.302], ["As", 0.1151, 0.625, 0.302], ["As", 0.385, 0.875, 0.302], ["As", 0.6151, 0.125, 0.302], ["As", 0.885, 0.375, 0.302], ["As", 0.6151, 0.625, 0.302], ["As", 0.885, 0.875, 0.302], ["Ga", 0.0, 0.0, 0.2589], ["In", 0.25, 0.25, 0.2589], ["Ga", 0.0, 0.5, 0.2589], ["In", 0.25, 0.75, 0.2589], ["Ga", 0.5, 0.0, 0.2589], ["In", 0.75, 0.25, 0.2589], ["Ga", 0.5, 0.5, 0.2589], ["In", 0.75, 0.75, 0.2589], ["As", 0.1151, 0.375, 0.2157], ["As", 0.385, 0.125, 0.2157], ["As", 0.1151, 0.875, 0.2157], ["As", 0.385, 0.625, 0.2157], ["As", 0.6151, 0.375, 0.2157], ["As", 0.885, 0.125, 0.2157], ["As", 0.6151, 0.875, 0.2157], ["As", 0.885, 0.625, 0.2157], ["Ga", 0.0, 0.25, 0.1726], ["In", 0.25, 0.0, 0.1726], ["Ga", 0.0, 0.75, 0.1726], ["In", 0.25, 0.5, 0.1726], ["Ga", 0.5, 0.25, 0.1726], ["In", 0.75, 0.0, 0.1726], ["Ga", 0.5, 0.75, 0.1726], ["In", 0.75, 0.5, 0.1726], ["As", 0.1151, 0.125, 0.1294], ["As", 0.385, 0.375, 0.1294], ["As", 0.1151, 0.625, 0.1294], ["As", 0.385, 0.875, 0.1294], ["As", 0.6151, 0.125, 0.1294], ["As", 0.885, 0.375, 0.1294], ["As", 0.6151, 0.625, 0.1294], ["As", 0.885, 0.875, 0.1294], ["Ga", 0.9964, 0.0117, 0.0853], ["In", 0.2407, 0.2536, 0.0834], ["Ga", 0.0002, 0.5017, 0.0848], ["In", 0.24, 0.7616, 0.0866], ["Ga", 0.5079, 0.9905, 0.0893], ["In", 0.7553, 0.2458, 0.0856], ["Ga", 0.4994, 0.4983, 0.0892], ["In", 0.7536, 0.7465, 0.0867], ["As", 0.1046, 0.3739, 0.0314], ["As", 0.3865, 0.1092, 0.0491], ["As", 0.1389, 0.9224, 0.0448], ["As", 0.3844, 0.6275, 0.0519], ["As", 0.6168, 0.3762, 0.0441], ["As", 0.891, 0.1447, 0.0334], ["As", 0.6166, 0.8718, 0.0421], ["As", 0.9084, 0.6471, 0.0433], ["Ga", 0.9681, 0.2917, 0.9766], ["In", 0.3145, 0.9911, 0.9886], ["Ga", 0.039, 0.8094, 0.0004], ["In", 0.2768, 0.4926, 0.0061], ["Ga", 0.5178, 0.2156, 0.0116], ["In", 0.7774, 0.9777, 0.0027], ["Ga", 0.4784, 0.7539, 0.0051], ["In", 0.7671, 0.5108, 0.0125], ["B", 0.4552, 0.8191, 0.8345], ["N", 0.1271, 0.752, 0.9602], ["N", 0.2877, 0.903, 0.7942], ["B", 0.7679, 0.424, 0.5529], ["B", 0.5304, 0.0726, 0.5485], ["N", 0.3603, 0.045, 0.9245], ["N", 0.9478, 0.2653, 0.9222], ["N", 0.6413, 0.0354, 0.7066], ["N", 0.5753, 0.5466, 0.8306], ["Si", 0.3895, 0.0174, 0.805], ["O", 0.4412, 0.0159, 0.6385], ["O", 0.8442, 0.163, 0.5765], ["Si", 0.2188, 0.4239, 0.8589], ["Si", 0.5385, 0.545, 0.6522], ["B", 0.208, 0.8859, 0.826], ["N", 0.1392, 0.7834, 0.8308], ["B", 0.2737, 0.476, 0.5463], ["N", 0.5622, 0.4312, 0.7808], ["N", 0.0297, 0.6341, 0.846], ["N", 0.1345, 0.3758, 0.63], ["O", 0.282, 0.8112, 0.6159], ["N", 0.0449, 0.6022, 0.5353], ["B", 0.3474, 0.8031, 0.7785], ["Si", 0.962, 0.2064, 0.5977], ["N", 0.8723, 0.2388, 0.8552], ["N", 0.6174, 0.7344, 0.4782], ["N", 0.517, 0.51, 0.9034], ["N", 0.2717, 0.2115, 0.5036], ["N", 0.345, 0.8202, 0.9869], ["N", 0.9442, 0.7212, 0.6484], ["O", 0.8553, 0.5822, 0.7682], ["N", 0.2927, 0.3471, 0.8308], ["O", 0.5683, 0.3405, 0.8494], ["Si", 0.7483, 0.042, 0.6719], ["Si", 0.0186, 0.2416, 0.7342], ["N", 0.533, 0.4489, 0.4762], ["N", 0.2457, 0.5892, 0.8477], ["Si", 0.5612, 0.9654, 0.6207], ["N", 0.3556, 0.8899, 0.5425], ["Si", 0.6042, 0.7779, 0.7703], ["Si", 0.3947, 0.2655, 0.723], ["O", 0.964, 0.1207, 0.7525], ["N", 0.6745, 0.3713, 0.527], ["N", 0.5628, 0.1225, 0.9662], ["Si", 0.8507, 0.4246, 0.7046], ["Si", 0.0086, 0.2763, 0.8752], ["O", 0.8613, 0.1198, 0.6766], ["B", 0.5621, 0.4254, 0.8229], ["O", 0.3757, 0.2353, 0.9731], ["Si", 0.9506, 0.6773, 0.7595], ["Si", 0.4876, 0.789, 0.4814], ["B", 0.1362, 0.901, 0.6892], ["O", 0.1458, 0.7754, 0.5581], ["N", 0.4179, 0.4382, 0.9715], ["O", 0.1213, 0.1173, 0.4631], ["B", 0.0238, 0.7425, 0.8248], ["O", 0.8489, 0.8172, 0.5322], ["N", 0.3777, 0.7049, 0.4798], ["Si", 0.5399, 0.762, 0.6828], ["N", 0.3058, 0.1362, 0.8185], ["B", 0.7451, 0.5622, 0.7545], ["N", 0.7379, 0.4613, 0.5926], ["Si", 0.2427, 0.866, 0.574], ["B", 0.6755, 0.9161, 0.7102], ["O", 0.0832, 0.6331, 0.754], ["Si", 0.1496, 0.1069, 0.604], ["B", 0.6418, 0.4505, 0.4945], ["Si", 0.8127, 0.2352, 0.9025], ["B", 0.3529, 0.6224, 0.6818], ["B", 0.5435, 0.7398, 0.6072], ["Si", 0.0109, 0.5312, 0.881], ["O", 0.881, 0.5025, 0.8935], ["O", 0.6476, 0.6945, 0.8924], ["O", 0.9299, 0.333, 0.6147], ["Si", 0.1916, 0.6761, 0.7283], ["Si", 0.8593, 0.491, 0.486], ["Si", 0.2979, 0.6081, 0.5025], ["B", 0.3427, 0.6463, 0.8534], ["N", 0.0153, 0.0924, 0.624], ["Si", 0.6603, 0.6789, 0.9397], ["O", 0.741, 0.7797, 0.956], ["N", 0.0811, 0.201, 0.6912], ["N", 0.3974, 0.1304, 0.7037], ["B", 0.1457, 0.6593, 0.5526], ["O", 0.2988, 0.825, 0.9102], ["B", 0.1496, 0.6668, 0.8429], ["B", 0.9403, 0.6412, 0.6806], ["N", 0.817, 0.6976, 0.5915], ["N", 0.5409, 0.9656, 0.5703], ["N", 0.4377, 0.7071, 0.8591], ["N", 0.8734, 0.4682, 0.5365], ["B", 0.7914, 0.7355, 0.5532], ["O", 0.6773, 0.257, 0.616], ["Si", 0.5717, 0.3719, 0.8961], ["N", 0.6869, 0.0419, 0.625], ["N", 0.5474, 0.2582, 0.7279], ["Si", 0.1808, 0.0983, 0.8408], ["O", 0.5883, 0.6331, 0.6845], ["B", 0.9172, 0.6644, 0.613], ["Si", 0.7016, 0.6015, 0.5868], ["Si", 0.9988, 0.4472, 0.6327], ["N", 0.2196, 0.3722, 0.5574], ["Si", 0.2697, 0.7569, 0.9511], ["N", 0.2099, 0.9681, 0.8598], ["Si", 0.5281, 0.1058, 0.7312], ["O", 0.5957, 0.4238, 0.6526], ["N", 0.07, 0.4069, 0.8636], ["B", 0.4467, 0.4053, 0.5023], ["B", 0.6728, 0.6491, 0.5006], ["Si", 0.7096, 0.377, 0.6328], ["N", 0.6958, 0.8556, 0.7944], ["O", 0.7943, 0.3535, 0.6689], ["N", 0.8739, 0.3891, 0.4506], ["N", 0.4318, 0.0871, 0.5243], ["N", 0.02, 0.9419, 0.6869], ["B", 0.1999, 0.3099, 0.5187], ["N", 0.3047, 0.6128, 0.943], ["O", 0.0799, 0.0623, 0.8086], ["B", 0.0477, 0.1343, 0.7809], ["N", 0.9166, 0.718, 0.7138], ["O", 0.2612, 0.0032, 0.4918], ["Si", 0.4417, 0.154, 0.9372], ["N", 0.3935, 0.7386, 0.6804], ["N", 0.7831, 0.9049, 0.6867], ["B", 0.729, 0.9555, 0.807], ["B", 0.8933, 0.874, 0.5034], ["N", 0.0961, 0.2207, 0.5756], ["N", 0.7381, 0.2682, 0.7816], ["N", 0.9646, 0.5773, 0.4692], ["N", 0.4727, 0.2936, 0.5205], ["N", 0.7511, 0.1202, 0.9236], ["Si", 0.1905, 0.2755, 0.6642], ["Si", 0.9106, 0.8341, 0.6835], ["N", 0.7686, 0.0536, 0.8196], ["Si", 0.3353, 0.0688, 0.665], ["N", 0.0985, 0.5778, 0.9196], ["B", 0.8618, 0.7762, 0.9559], ["O", 0.7254, 0.5568, 0.9493], ["N", 0.4898, 0.0456, 0.773], ["N", 0.9431, 0.5154, 0.6771], ["N", 0.5968, 0.8276, 0.7218], ["B", 0.5893, 0.5502, 0.7886], ["Si", 0.8033, 0.4562, 0.9287], ["N", 0.256, 0.5709, 0.7013], ["N", 0.249, 0.1617, 0.6371], ["B", 0.4178, 0.3333, 0.953], ["N", 0.2449, 0.9555, 0.6759], ["N", 0.4554, 0.9267, 0.4756], ["B", 0.5895, 0.2758, 0.5345], ["N", 0.4668, 0.7908, 0.7919], ["N", 0.5676, 0.8252, 0.637], ["N", 0.2518, 0.5966, 0.5516], ["Si", 0.6471, 0.3413, 0.7541], ["B", 0.3931, 0.1986, 0.5169], ["B", 0.0485, 0.6775, 0.9399], ["Si", 0.7914, 0.1884, 0.8152], ["N", 0.9715, 0.5558, 0.6003], ["N", 0.1657, 0.7792, 0.6928], ["O", 0.1132, 0.187, 0.869], ["N", 0.2961, 0.3443, 0.6921], ["N", 0.7199, 0.5437, 0.4824], ["B", 0.3156, 0.2585, 0.8051], ["O", 0.3441, 0.2796, 0.7663], ["O", 0.9031, 0.8699, 0.9786], ["O", 0.2922, 0.7206, 0.758], ["B", 0.6611, 0.1222, 0.9454], ["N", 0.174, 0.6186, 0.4761], ["Si", 0.7117, 0.1489, 0.5908], ["O", 0.2558, 0.4458, 0.9054], ["B", 0.4616, 0.8755, 0.5619], ["O", 0.1256, 0.3524, 0.4933], ["O", 0.0984, 0.2406, 0.7739], ["N", 0.93, 0.6934, 0.9407], ["N", 0.349, 0.4713, 0.5113], ["O", 0.9535, 0.7702, 0.7948], ["N", 0.4004, 0.5244, 0.6629], ["B", 0.2154, 0.1059, 0.4882], ["N", 0.6152, 0.1624, 0.5521], ["O", 0.1874, 0.9921, 0.5815], ["Si", 0.9972, 0.0852, 0.673], ["B", 0.2163, 0.5446, 0.9226], ["B", 0.3115, 0.466, 0.6864], ["O", 0.8628, 0.4153, 0.9708], ["N", 0.7149, 0.3527, 0.9104], ["N", 0.6467, 0.6329, 0.7659], ["B", 0.1519, 0.3286, 0.5884], ["Si", 0.2824, 0.8189, 0.6639], ["N", 0.7335, 0.4579, 0.7318], ["O", 0.9391, 0.3485, 0.7295], ["N", 0.4732, 0.287, 0.9183], ["B", 0.3699, 0.9795, 0.5099], ["N", 0.5335, 0.6643, 0.9628], ["N", 0.6955, 0.668, 0.5412], ["Si", 0.5515, 0.6169, 0.8713], ["Si", 0.3298, 0.9449, 0.8885], ["N", 0.4322, 0.9278, 0.8501], ["N", 0.576, 0.6199, 0.6103], ["B", 0.9623, 0.5389, 0.5569], ["B", 0.0621, 0.5988, 0.4922], ["O", 0.4888, 0.7672, 0.5735], ["Si", 0.4466, 0.5572, 0.945], ["N", 0.9351, 0.9337, 0.4758]]}, "structure_after_r2scan": {"lattice_angstrom": [[11.782, 0.0, 0.0], [0.0, 11.782, 0.0], [0.0, 0.0, 34.136]], "sites_fractional": [["Ga", 0.0308, 0.0004, 0.4422], ["In", 0.1206, 0.2941, 0.4499], ["Ga", 0.9733, 0.5038, 0.4212], ["In", 0.2458, 0.7294, 0.4375], ["Ga", 0.4776, 0.9886, 0.4276], ["In", 0.7879, 0.2763, 0.4245], ["Ga", 0.5436, 0.5155, 0.4302], ["In", 0.6916, 0.7025, 0.4198], ["As", 0.1106, 0.3873, 0.3836], ["As", 0.3717, 0.1453, 0.3976], ["As", 0.1274, 0.8734, 0.394], ["As", 0.3942, 0.6272, 0.3901], ["As", 0.6178, 0.3628, 0.3867], ["As", 0.9028, 0.1147, 0.3921], ["As", 0.6082, 0.8806, 0.3852], ["As", 0.8713, 0.638, 0.3817], ["Ga", 0.9986, 0.2466, 0.3449], ["In", 0.2587, 0.0069, 0.3494], ["Ga", 0.0063, 0.7589, 0.3457], ["In", 0.2627, 0.509, 0.3449], ["Ga", 0.4928, 0.2384, 0.3467], ["In", 0.7558, 0.0044, 0.3465], ["Ga", 0.4972, 0.7504, 0.3435], ["In", 0.7454, 0.4947, 0.3431], ["As", 0.1151, 0.125, 0.302], ["As", 0.385, 0.375, 0.302], ["As", 0.1151, 0.625, 0.302], ["As", 0.385, 0.875, 0.302], ["As", 0.6151, 0.125, 0.302], ["As", 0.885, 0.375, 0.302], ["As", 0.6151, 0.625, 0.302], ["As", 0.885, 0.875, 0.302], ["Ga", 0.0, 0.0, 0.2589], ["In", 0.25, 0.25, 0.2589], ["Ga", 0.0, 0.5, 0.2589], ["In", 0.25, 0.75, 0.2589], ["Ga", 0.5, 0.0, 0.2589], ["In", 0.75, 0.25, 0.2589], ["Ga", 0.5, 0.5, 0.2589], ["In", 0.75, 0.75, 0.2589], ["As", 0.1151, 0.375, 0.2157], ["As", 0.385, 0.125, 0.2157], ["As", 0.1151, 0.875, 0.2157], ["As", 0.385, 0.625, 0.2157], ["As", 0.6151, 0.375, 0.2157], ["As", 0.885, 0.125, 0.2157], ["As", 0.6151, 0.875, 0.2157], ["As", 0.885, 0.625, 0.2157], ["Ga", 0.0, 0.25, 0.1726], ["In", 0.25, 0.0, 0.1726], ["Ga", 0.0, 0.75, 0.1726], ["In", 0.25, 0.5, 0.1726], ["Ga", 0.5, 0.25, 0.1726], ["In", 0.75, 0.0, 0.1726], ["Ga", 0.5, 0.75, 0.1726], ["In", 0.75, 0.5, 0.1726], ["As", 0.1151, 0.125, 0.1294], ["As", 0.385, 0.375, 0.1294], ["As", 0.1151, 0.625, 0.1294], ["As", 0.385, 0.875, 0.1294], ["As", 0.6151, 0.125, 0.1294], ["As", 0.885, 0.375, 0.1294], ["As", 0.6151, 0.625, 0.1294], ["As", 0.885, 0.875, 0.1294], ["Ga", 0.9973, 0.0115, 0.085], ["In", 0.2404, 0.2538, 0.0837], ["Ga", 0.0013, 0.5011, 0.0853], ["In", 0.2403, 0.7624, 0.0863], ["Ga", 0.5066, 0.9943, 0.0872], ["In", 0.7552, 0.2456, 0.0856], ["Ga", 0.5007, 0.4975, 0.0898], ["In", 0.7482, 0.7547, 0.0856], ["As", 0.1065, 0.3761, 0.0334], ["As", 0.3834, 0.1146, 0.0471], ["As", 0.1377, 0.9205, 0.0442], ["As", 0.3859, 0.6264, 0.0533], ["As", 0.6215, 0.3815, 0.045], ["As", 0.8926, 0.1414, 0.0352], ["As", 0.6211, 0.8828, 0.0381], ["As", 0.9097, 0.6514, 0.0456], ["Ga", 0.9675, 0.285, 0.9813], ["In", 0.314, 0.9839, 0.9888], ["Ga", 0.0344, 0.7982, 0.0022], ["In", 0.2769, 0.4941, 0.0068], ["Ga", 0.5113, 0.234, 0.0116], ["In", 0.7855, 0.9885, 0.9937], ["Ga", 0.4822, 0.7518, 0.0063], ["In", 0.7718, 0.5153, 0.0131], ["B", 0.4536, 0.8057, 0.8361], ["N", 0.1288, 0.7357, 0.9648], ["N", 0.2871, 0.8894, 0.796], ["B", 0.7764, 0.4155, 0.5542], ["B", 0.5369, 0.0663, 0.5497], ["N", 0.3579, 0.0318, 0.9258], ["N", 0.9483, 0.2509, 0.9274], ["N", 0.6447, 0.0282, 0.7095], ["N", 0.5822, 0.5388, 0.8337], ["Si", 0.3883, 0.0032, 0.8072], ["O", 0.4463, 0.0097, 0.6412], ["O", 0.8511, 0.1578, 0.5785], ["Si", 0.2199, 0.4091, 0.8624], ["Si", 0.5438, 0.5374, 0.6527], ["B", 0.2089, 0.8689, 0.8276], ["N", 0.1436, 0.7645, 0.8335], ["B", 0.2822, 0.4715, 0.5498], ["N", 0.5694, 0.4235, 0.7837], ["N", 0.0305, 0.6167, 0.8482], ["N", 0.1399, 0.3721, 0.6342], ["O", 0.2892, 0.808, 0.6172], ["N", 0.0504, 0.5985, 0.5372], ["B", 0.3473, 0.7905, 0.7796], ["Si", 0.9686, 0.2021, 0.5997], ["N", 0.87, 0.2221, 0.8612], ["N", 0.6231, 0.7222, 0.4774], ["N", 0.5192, 0.5007, 0.9064], ["N", 0.2768, 0.2081, 0.5092], ["N", 0.3441, 0.8126, 0.9899], ["N", 0.9446, 0.7159, 0.6498], ["O", 0.8602, 0.5731, 0.7689], ["N", 0.2961, 0.3296, 0.8357], ["O", 0.5766, 0.3323, 0.8519], ["Si", 0.7512, 0.0355, 0.674], ["Si", 0.0209, 0.2328, 0.7366], ["N", 0.5394, 0.4414, 0.4794], ["N", 0.2455, 0.569, 0.85], ["Si", 0.5647, 0.9588, 0.622], ["N", 0.3594, 0.8862, 0.5431], ["Si", 0.6039, 0.769, 0.7718], ["Si", 0.3963, 0.2573, 0.7264], ["O", 0.9618, 0.1141, 0.7555], ["N", 0.6844, 0.3609, 0.5284], ["N", 0.547, 0.1335, 0.9673], ["Si", 0.8563, 0.4184, 0.7065], ["Si", 0.0096, 0.2603, 0.8797], ["O", 0.8647, 0.113, 0.6786], ["B", 0.57, 0.4176, 0.8254], ["O", 0.3442, 0.2312, 0.9675], ["Si", 0.9545, 0.6696, 0.7606], ["Si", 0.4937, 0.7821, 0.4832], ["B", 0.1396, 0.8933, 0.6901], ["O", 0.1504, 0.7714, 0.5602], ["N", 0.4201, 0.424, 0.9751], ["O", 0.1253, 0.1201, 0.4656], ["B", 0.0273, 0.7255, 0.8269], ["O", 0.8492, 0.8152, 0.5329], ["N", 0.3852, 0.696, 0.4819], ["Si", 0.5449, 0.7537, 0.6836], ["N", 0.3038, 0.1219, 0.8211], ["B", 0.7495, 0.554, 0.7563], ["N", 0.7439, 0.4544, 0.5935], ["Si", 0.2481, 0.8623, 0.5753], ["B", 0.6788, 0.9082, 0.7119], ["O", 0.0861, 0.625, 0.7552], ["Si", 0.1556, 0.1026, 0.6063], ["B", 0.6507, 0.4376, 0.4962], ["Si", 0.8137, 0.2199, 0.9088], ["B", 0.3568, 0.6149, 0.6826], ["B", 0.5486, 0.7335, 0.6078], ["Si", 0.0115, 0.5172, 0.8835], ["O", 0.8815, 0.4878, 0.8964], ["O", 0.6439, 0.6889, 0.8947], ["O", 0.9354, 0.3282, 0.6169], ["Si", 0.1934, 0.6667, 0.7284], ["Si", 0.8708, 0.4837, 0.4877], ["Si", 0.3036, 0.6005, 0.5053], ["B", 0.3418, 0.6289, 0.8544], ["N", 0.0208, 0.0874, 0.6259], ["Si", 0.6599, 0.6696, 0.9413], ["O", 0.7421, 0.7683, 0.9583], ["N", 0.085, 0.1917, 0.6942], ["N", 0.4009, 0.1225, 0.7065], ["B", 0.1509, 0.6552, 0.5549], ["O", 0.2978, 0.8127, 0.9132], ["B", 0.1511, 0.6478, 0.845], ["B", 0.9419, 0.6364, 0.6822], ["N", 0.8205, 0.6914, 0.5917], ["N", 0.5451, 0.9598, 0.5717], ["N", 0.433, 0.694, 0.8617], ["N", 0.8816, 0.4617, 0.538], ["B", 0.7951, 0.7287, 0.5532], ["O", 0.6859, 0.2498, 0.6182], ["Si", 0.5711, 0.3622, 0.8983], ["N", 0.6903, 0.0356, 0.6272], ["N", 0.55, 0.2482, 0.7327], ["Si", 0.1778, 0.0828, 0.8433], ["O", 0.5946, 0.6252, 0.6852], ["B", 0.9203, 0.6591, 0.614], ["Si", 0.7064, 0.5939, 0.5868], ["Si", 0.0039, 0.4429, 0.635], ["N", 0.2333, 0.3679, 0.5633], ["Si", 0.27, 0.7464, 0.9541], ["N", 0.2077, 0.9518, 0.8615], ["Si", 0.5305, 0.0963, 0.7333], ["O", 0.6022, 0.4169, 0.6537], ["N", 0.0714, 0.3904, 0.8683], ["B", 0.4521, 0.3981, 0.5055], ["B", 0.6808, 0.6354, 0.4999], ["Si", 0.7168, 0.371, 0.634], ["N", 0.6889, 0.8537, 0.7974], ["O", 0.7991, 0.3482, 0.671], ["N", 0.9014, 0.3789, 0.4528], ["N", 0.4401, 0.0808, 0.5247], ["N", 0.0234, 0.9349, 0.6886], ["B", 0.2078, 0.3018, 0.5258], ["N", 0.306, 0.6003, 0.9469], ["O", 0.0746, 0.0527, 0.8118], ["B", 0.046, 0.1257, 0.7837], ["N", 0.9188, 0.7137, 0.7157], ["O", 0.2689, 0.0051, 0.4911], ["Si", 0.4256, 0.1517, 0.9363], ["N", 0.3982, 0.7307, 0.6818], ["N", 0.7859, 0.8986, 0.6887], ["B", 0.7145, 0.9526, 0.8122], ["B", 0.8969, 0.8676, 0.5038], ["N", 0.1042, 0.2191, 0.5792], ["N", 0.7429, 0.2602, 0.785], ["N", 0.9699, 0.5783, 0.4707], ["N", 0.4799, 0.2879, 0.5238], ["N", 0.7517, 0.1071, 0.936], ["Si", 0.1942, 0.2689, 0.6677], ["Si", 0.9136, 0.8278, 0.6846], ["N", 0.7487, 0.0496, 0.8283], ["Si", 0.339, 0.0616, 0.667], ["N", 0.0988, 0.5648, 0.9226], ["B", 0.8627, 0.7662, 0.9576], ["O", 0.725, 0.5467, 0.9502], ["N", 0.4902, 0.0348, 0.7755], ["N", 0.9459, 0.5108, 0.6792], ["N", 0.6005, 0.8189, 0.7235], ["B", 0.5958, 0.542, 0.7916], ["Si", 0.8028, 0.4434, 0.9314], ["N", 0.2578, 0.5632, 0.7013], ["N", 0.2535, 0.1563, 0.6401], ["B", 0.4003, 0.3278, 0.9513], ["N", 0.2495, 0.9483, 0.6779], ["N", 0.4598, 0.9193, 0.4757], ["B", 0.5976, 0.2676, 0.5363], ["N", 0.4664, 0.7776, 0.794], ["N", 0.5718, 0.8178, 0.6379], ["N", 0.2568, 0.5921, 0.5543], ["Si", 0.6522, 0.3338, 0.7564], ["B", 0.399, 0.1932, 0.52], ["B", 0.0496, 0.6631, 0.9436], ["Si", 0.7863, 0.1803, 0.8203], ["N", 0.9769, 0.5511, 0.6021], ["N", 0.1696, 0.7715, 0.6937], ["O", 0.1125, 0.1693, 0.8736], ["N", 0.3007, 0.3371, 0.6957], ["N", 0.7283, 0.5286, 0.4818], ["B", 0.317, 0.2439, 0.8084], ["O", 0.3466, 0.2691, 0.7701], ["O", 0.9046, 0.8657, 0.9772], ["O", 0.2931, 0.7083, 0.7592], ["B", 0.6485, 0.1246, 0.9499], ["N", 0.1798, 0.6144, 0.4783], ["Si", 0.7181, 0.1419, 0.5927], ["O", 0.2576, 0.4329, 0.9093], ["B", 0.4657, 0.8704, 0.5628], ["O", 0.1211, 0.3469, 0.5048], ["O", 0.0989, 0.2309, 0.777], ["N", 0.9308, 0.679, 0.9454], ["N", 0.3555, 0.4654, 0.5143], ["O", 0.9568, 0.758, 0.7976], ["N", 0.4069, 0.5159, 0.665], ["B", 0.2239, 0.1099, 0.4899], ["N", 0.6225, 0.155, 0.554], ["O", 0.1932, 0.9883, 0.5833], ["Si", 0.0005, 0.0778, 0.6746], ["B", 0.2164, 0.5323, 0.9254], ["B", 0.3159, 0.4587, 0.6878], ["O", 0.8644, 0.4088, 0.9741], ["N", 0.7128, 0.3359, 0.9162], ["N", 0.6524, 0.6257, 0.7689], ["B", 0.1613, 0.326, 0.5929], ["Si", 0.2875, 0.812, 0.6653], ["N", 0.7381, 0.4475, 0.7348], ["O", 0.9438, 0.3416, 0.7318], ["N", 0.4629, 0.283, 0.9176], ["B", 0.3745, 0.9767, 0.5109], ["N", 0.5356, 0.6532, 0.9661], ["N", 0.7023, 0.6567, 0.5402], ["Si", 0.5495, 0.6085, 0.8735], ["Si", 0.3282, 0.9305, 0.8897], ["N", 0.432, 0.9143, 0.8525], ["N", 0.5807, 0.6133, 0.6107], ["B", 0.9688, 0.5338, 0.5587], ["B", 0.0674, 0.5968, 0.4943], ["O", 0.4944, 0.762, 0.5739], ["Si", 0.4497, 0.5454, 0.9483], ["N", 0.9418, 0.9285, 0.477]]}, "definitions": "The barrier for holes is the channel's valence edge less the insulator's, and that for electrons is the insulator's conduction edge less the channel's. By our own rule, the glass's valence edge passes over one filled level for every 20 anions, which in oxides usually puts it 0.2 to 0.7 eV under the highest, and with nitrogen can put it further. Its conduction edge passes over up to as many empty levels that are spread over fewer than ten atoms.", "notes_on_the_results": {"why_null": "Most of this design's stacks have no gap, so charge can cross their interfaces and pin the line-up. The mean barriers are left null, as are those of each stack with no gap."}, "run_times": ["r²SCAN and HSE06 on the channel's crystal in our DFT code (8 atoms): 279 s on 16 vCPUs (AMD EPYC).", "melt, quench and vibrations of the glass with PET-MAD, 6 runs (138 atoms): 3,521 to 3,657 s each on 4 vCPUs (AMD EPYC).", "r²SCAN relaxation of the glass in our DFT code, with no result, 2 runs: 239 to 408 s each on 16 vCPUs (AMD EPYC, Intel Xeon).", "r²SCAN relaxation of the glass in our DFT code, 4 runs (138 atoms): 131 to 384 s each on 16 vCPUs (AMD EPYC, Intel Xeon).", "levels of the glass in our DFT code, once with HSE06 and twice with dielectric-dependent PBE0, 4 runs (138 atoms): 196 to 480 s each on 16 vCPUs (AMD EPYC, Intel Xeon).", "melt and quench of the insulator on the channel with PET-MAD, 10 runs (290 atoms): 763 to 4,277 s each on 16 vCPUs (AMD EPYC, Intel Xeon).", "r²SCAN relaxation of the stack in our DFT code, 10 runs (290 atoms): 291 to 980 s each on 16 vCPUs (AMD EPYC, Intel Xeon)."]}